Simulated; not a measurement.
{"formula": "Ca3MnNb3N8", "space_group": "R-3m", "property": "plasma frequency and Fermi velocity", "method": {"name": "r²SCAN", "program": "The DFT code and BoltzTraP2 26.3.1", "known_error": "In our tests on 28 metals, its plasma frequencies missed the measured ones by 13% in the median and were mostly too high, most of all in the magnets Fe and FeSn, at 1.7 and 2.6 times the measured."}, "notes": ["BoltzTraP2 interpolated the bands from 1248 irreducible k-points. The sums over the Fermi surface are at 300 K, without spin–orbit coupling. The plasma frequency is Drude's, unscreened. All electrons are taken to have one mean free path λ, which isn't calculated. Correlations that make electrons heavier are left out.", "These are the figures of the magnetic order that is given, and can change much with that order.", "The remaining notes are on the crystal's structure and ground state.", "r²SCAN can give a metal moments that are too large, or that the real one lacks, and can choose the wrong order."], "caution": "The crystal's structure or ground state is in some doubt; see the notes after the results.", "values": {"plasma_frequency_eV": 2.66, "rms_fermi_velocity_1e5_m_per_s": 4.47, "resistivity_times_mean_free_path_1e-16_ohm_m2": 32.1, "lowest_plasma_frequency_eV": 1.86, "highest_plasma_frequency_eV": 2.98, "resistivity_times_mean_free_path_along_best_axis_1e-16_ohm_m2": 26.1, "resistivity_times_mean_free_path_along_worst_axis_1e-16_ohm_m2": 59.4}, "structure": {"cell": {"a": 6.207, "c": 16.686}, "sites": [["Ca", "9d", 0.5, 0, 0.5], ["Mn", "3a", 0, 0, 0], ["Nb", "9e", 0.5, 0, 0], ["N", "6c", 0, 0, 0.2616], ["N", "18h", 0.1633, 0.8367, 0.0656]], "relaxed_in": "r²SCAN", "starting_structure": "a calculated one from the Alexandria database"}, "ground_state": {"method": "r²SCAN", "program": "dft", "energy_above_hull_meV_per_atom": 62, "magnetic_order": "antiferromagnetic"}, "notes_on_the_results": {"notes": ["The plasma frequency is 2.98 eV in the ab plane and 1.86 along c, with a root mean square of 2.66. On their own k-mesh, these sums have 0.17 states per eV and atom at the Fermi level.", "The resistivity times λ is 26.1 × 10⁻¹⁶ Ω m² in the ab plane and 59.4 along c, with a harmonic mean of 32.1.", "The remaining notes are on the crystal's structure and ground state.", "The ground state's Fermi level lies about 0.8 eV above a gap of about 0.3 eV, with 2 electrons between them for every 30 atoms.", "Without a U, r²SCAN may turn an insulating nitride with moments into a metal: in our tests HSE06 opened a gap of over 0.3 eV in 12 of 40 such metals."]}, "run_times": {"this_property": ["r²SCAN single point with band energies, 11 runs (30 atoms, 256 k-points, spin-polarised): from 67 s (bands at 66 k-points) to 6.2 min (bands at 320 k-points) on 16 vCPUs (Intel Xeon), summing to 29 min.", "BoltzTraP2, band interpolation and Boltzmann transport, 5 runs (30 atoms, 16 bands): from 4 s (169 irreducible k-points) to 16 s (1,248 irreducible k-points) on 4 vCPUs (AMD EPYC), summing to 36 s.", "Together these used 7.8 vCPU-hours."]}}